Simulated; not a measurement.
{"formula": "NiPdUO6", "space_group": "P4_2nm", "property": "Bader charges", "method": {"name": "r²SCAN+U (U = 2.4 eV on Ni and 1 eV on uranium), with Bader's analysis of the density", "program": "our DFT code", "known_error": "In our tests on over 100 crystals, our DFT code's and VASP's mean charges of an element differed by 0.01 e in the median, and by about 0.3 e at most, in perchlorates, where our DFT code's match a calculation with all the electrons."}, "notes": ["A Bader charge is not an oxidation state: in a salt it's usually smaller, and in an alloy it also counts how the atoms share the space.", "Our own script averages the atoms' charges, and gives any maximum of the density on a bond between two like atoms of a non-metal or metalloid to those atoms.", "The values leave out spin–orbit coupling.", "The remaining notes are on the crystal's structure and ground state.", "In our tests on oxides of divalent Mn or Ni, the gap in r²SCAN with a U was mostly too narrow, by up to 1.8 eV.", "r²SCAN+U can choose the wrong magnetic order, or give one to a crystal that really has none."], "structure": {"cell": {"a": 4.744, "c": 9.408}, "sites": [["Ni", "2a", 0, 0, 0], ["Pd", "2a", 0, 0, 0.3345], ["U", "2a", 0, 0, 0.6688], ["O", "4c", 0.1871, 0.1871, 0.1709], ["O", "4c", 0.1947, 0.1947, 0.4985], ["O", "4c", 0.2016, 0.2016, 0.8351]], "relaxed_in": "r²SCAN+U (U = 2.4 eV on Ni and 1 eV on uranium)", "starting_structure": "a calculated one from the Alexandria database"}, "values": {"mean_charges_e": {"Ni": 1.41, "Pd": 1.55, "U": 3.04, "O": -1.0}, "mean_basin_volumes_Å3": {"Ni": 8.7, "Pd": 11.1, "U": 14.1, "O": 12.0}}, "ground_state": {"method": "r²SCAN+U", "program": "our DFT code", "energy_above_hull_meV_per_atom": 20, "magnetic_order": "antiferromagnetic"}, "run_times": {"this_property": ["Our DFT code, r²SCAN+U single point with Bader charges (36 atoms, 96 k-points, spin-polarised): 3.1 min on 16 vCPUs (Intel Xeon)."]}}